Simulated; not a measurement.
{"series": "Core levels of the products of the adsorption of MeCHO on hydroxylated crystalline oxides", "what_changes": "the oxide", "about": "These values are gathered from the members' own records, and the series may have further members that aren't given here. A pair of members is compared in the methods that have both. The methods disagree on it if two put it in opposite orders, each by more than any stated margin, and it's otherwise too close to tell if one is within that margin. Signs are counted likewise. A percentage is null where the mean size is within the margin. Agreement between methods doesn't show that they're right.", "quantities": [{"quantity": "O 1s binding energy from the clean face's vacuum level, in eV", "methods_and_checks": ["Plane-wave PAW DFT in VASP 6.6.1, as the difference of total energies with and without a core hole, corrected on a surface for the hole's periodic images. Each functional takes the same structure, which r²SCAN+rVV10 in our DFT code relaxed, mostly from a learned potential's proposal. Each element's binding energies are tied to one measured line, so the functionals' agreement on their size shows little, and it's their changes between members that test them. The runs have a frozen core, and on our test molecules r²SCAN's 2p shifts of Al, Si, P and S were on average 6 to 7% larger than all-electron PySCF's, by up to 0.6 eV, and some metals' were off by as large a share or more. A small shift whose initial- and final-state parts nearly cancel can be off by a larger one. A member with unlike atoms of an element gives the sort that its note names. Unless the quantity names an element, that atom can be of another element from one member to the next, as the one that binds comes first. Outside metals each face has its own zero, its vacuum level, so a change of binding energy between faces includes that of their potentials, and spectra wouldn't show it as it stands. Members can differ in their site and coverage, and their own records have the known errors."], "members": [{"member": "α-cristobalite SiO₂(101) with 4.9 single silanols per nm²", "note": "1s of O in C2H4O, bonded to C, and to Si of the surface; its sort is unchecked against measurements", "r²SCAN": 537.88, "HSE06": 537.86, "PBEsol": 537.91}, {"member": "hydroxylated anatase TiO₂(001), with 4.7 terminal OH per nm²", "note": "1s of O in C2H4O, bonded to C, and to Ti of the surface", "r²SCAN": 536.51, "HSE06": 536.53, "PBEsol": 536.58}], "agreement": {"margin": 0.1, "all methods": {"on_each_member's_sign": {"agree": 2, "disagree": 0}, "on_each_pair's_order": {"agree": 1, "disagree": 0}}, "HSE06 against r²SCAN": {"on_each_member's_sign": {"agree": 2, "disagree": 0}, "on_each_pair's_order": {"agree": 1, "disagree": 0}, "mean_difference": 0.0, "mean_absolute_difference_as_percent_of_the_mean_size": 0.0, "mean_absolute_difference_in_changes_between_members_as_percent_of_their_mean_size": 2.9}, "PBEsol against r²SCAN": {"on_each_member's_sign": {"agree": 2, "disagree": 0}, "on_each_pair's_order": {"agree": 1, "disagree": 0}, "mean_difference": 0.05, "mean_absolute_difference_as_percent_of_the_mean_size": 0.0, "mean_absolute_difference_in_changes_between_members_as_percent_of_their_mean_size": 2.9}}}, {"quantity": "shift from free MeCHO's O bonded to C, in eV", "methods_and_checks": ["Plane-wave PAW DFT in VASP 6.6.1, as the difference of total energies with and without a core hole, corrected on a surface for the hole's periodic images. Each functional takes the same structure, which r²SCAN+rVV10 in our DFT code relaxed, mostly from a learned potential's proposal. Each element's binding energies are tied to one measured line, so the functionals' agreement on their size shows little, and it's their changes between members that test them. The runs have a frozen core, and on our test molecules r²SCAN's 2p shifts of Al, Si, P and S were on average 6 to 7% larger than all-electron PySCF's, by up to 0.6 eV, and some metals' were off by as large a share or more. A small shift whose initial- and final-state parts nearly cancel can be off by a larger one. A member with unlike atoms of an element gives the sort that its note names. Unless the quantity names an element, that atom can be of another element from one member to the next, as the one that binds comes first. Outside metals each face has its own zero, its vacuum level, so a change of binding energy between faces includes that of their potentials, and spectra wouldn't show it as it stands. Members can differ in their site and coverage, and their own records have the known errors."], "members": [{"member": "α-cristobalite SiO₂(101) with 4.9 single silanols per nm²", "note": "1s of O in C2H4O, bonded to C, and to Si of the surface; counted from free MeCHO's O bonded to C; its sort is unchecked against measurements", "r²SCAN": -0.58, "HSE06": -0.6, "PBEsol": -0.66}, {"member": "hydroxylated anatase TiO₂(001), with 4.7 terminal OH per nm²", "note": "1s of O in C2H4O, bonded to C, and to Ti of the surface; counted from free MeCHO's O bonded to C", "r²SCAN": -1.94, "HSE06": -1.93, "PBEsol": -1.98}], "agreement": {"margin": 0.1, "all methods": {"on_each_member's_sign": {"agree": 2, "disagree": 0}, "on_each_pair's_order": {"agree": 1, "disagree": 0}}, "HSE06 against r²SCAN": {"on_each_member's_sign": {"agree": 2, "disagree": 0}, "on_each_pair's_order": {"agree": 1, "disagree": 0}, "mean_difference": -0.005, "mean_absolute_difference_as_percent_of_the_mean_size": 1.2, "mean_absolute_difference_in_changes_between_members_as_percent_of_their_mean_size": 2.2}, "PBEsol against r²SCAN": {"on_each_member's_sign": {"agree": 2, "disagree": 0}, "on_each_pair's_order": {"agree": 1, "disagree": 0}, "mean_difference": -0.06, "mean_absolute_difference_as_percent_of_the_mean_size": 4.8, "mean_absolute_difference_in_changes_between_members_as_percent_of_their_mean_size": 2.9}}}, {"quantity": "C 1s binding energy from the clean face's vacuum level, in eV", "methods_and_checks": ["Plane-wave PAW DFT in VASP 6.6.1, as the difference of total energies with and without a core hole, corrected on a surface for the hole's periodic images. Each functional takes the same structure, which r²SCAN+rVV10 in our DFT code relaxed, mostly from a learned potential's proposal. Each element's binding energies are tied to one measured line, so the functionals' agreement on their size shows little, and it's their changes between members that test them. The runs have a frozen core, and on our test molecules r²SCAN's 2p shifts of Al, Si, P and S were on average 6 to 7% larger than all-electron PySCF's, by up to 0.6 eV, and some metals' were off by as large a share or more. A small shift whose initial- and final-state parts nearly cancel can be off by a larger one. A member with unlike atoms of an element gives the sort that its note names. Unless the quantity names an element, that atom can be of another element from one member to the next, as the one that binds comes first. Outside metals each face has its own zero, its vacuum level, so a change of binding energy between faces includes that of their potentials, and spectra wouldn't show it as it stands. Members can differ in their site and coverage, and their own records have the known errors."], "members": [{"member": "α-cristobalite SiO₂(101) with 4.9 single silanols per nm²", "note": "1s of C in C2H4O, bonded to H, O and C, and to O of the surface; its sort is unchecked against measurements", "r²SCAN": 293.89, "HSE06": 293.99, "PBEsol": 293.81}, {"member": "hydroxylated anatase TiO₂(001), with 4.7 terminal OH per nm²", "note": "1s of C in C2H4O, bonded to H, O and C, and to O of the surface", "r²SCAN": 293.14, "HSE06": 293.25, "PBEsol": 293.07}], "agreement": {"margin": 0.1, "all methods": {"on_each_member's_sign": {"agree": 2, "disagree": 0}, "on_each_pair's_order": {"agree": 1, "disagree": 0}}, "HSE06 against r²SCAN": {"on_each_member's_sign": {"agree": 2, "disagree": 0}, "on_each_pair's_order": {"agree": 1, "disagree": 0}, "mean_difference": 0.105, "mean_absolute_difference_as_percent_of_the_mean_size": 0.0, "mean_absolute_difference_in_changes_between_members_as_percent_of_their_mean_size": 1.3}, "PBEsol against r²SCAN": {"on_each_member's_sign": {"agree": 2, "disagree": 0}, "on_each_pair's_order": {"agree": 1, "disagree": 0}, "mean_difference": -0.075, "mean_absolute_difference_as_percent_of_the_mean_size": 0.0, "mean_absolute_difference_in_changes_between_members_as_percent_of_their_mean_size": 1.3}}}, {"quantity": "shift from free MeCHO's C bonded to H, O and C, in eV", "methods_and_checks": ["Plane-wave PAW DFT in VASP 6.6.1, as the difference of total energies with and without a core hole, corrected on a surface for the hole's periodic images. Each functional takes the same structure, which r²SCAN+rVV10 in our DFT code relaxed, mostly from a learned potential's proposal. Each element's binding energies are tied to one measured line, so the functionals' agreement on their size shows little, and it's their changes between members that test them. The runs have a frozen core, and on our test molecules r²SCAN's 2p shifts of Al, Si, P and S were on average 6 to 7% larger than all-electron PySCF's, by up to 0.6 eV, and some metals' were off by as large a share or more. A small shift whose initial- and final-state parts nearly cancel can be off by a larger one. A member with unlike atoms of an element gives the sort that its note names. Unless the quantity names an element, that atom can be of another element from one member to the next, as the one that binds comes first. Outside metals each face has its own zero, its vacuum level, so a change of binding energy between faces includes that of their potentials, and spectra wouldn't show it as it stands. Members can differ in their site and coverage, and their own records have the known errors."], "members": [{"member": "α-cristobalite SiO₂(101) with 4.9 single silanols per nm²", "note": "1s of C in C2H4O, bonded to H, O and C, and to O of the surface; counted from free MeCHO's C bonded to H, O and C; its sort is unchecked against measurements", "r²SCAN": -0.17, "HSE06": -0.17, "PBEsol": -0.21}, {"member": "hydroxylated anatase TiO₂(001), with 4.7 terminal OH per nm²", "note": "1s of C in C2H4O, bonded to H, O and C, and to O of the surface; counted from free MeCHO's C bonded to H, O and C", "r²SCAN": -0.93, "HSE06": -0.92, "PBEsol": -0.95}], "agreement": {"margin": 0.1, "all methods": {"on_each_member's_sign": {"agree": 2, "disagree": 0}, "on_each_pair's_order": {"agree": 1, "disagree": 0}}, "HSE06 against r²SCAN": {"on_each_member's_sign": {"agree": 2, "disagree": 0}, "on_each_pair's_order": {"agree": 1, "disagree": 0}, "mean_difference": 0.005, "mean_absolute_difference_as_percent_of_the_mean_size": 0.9, "mean_absolute_difference_in_changes_between_members_as_percent_of_their_mean_size": 1.3}, "PBEsol against r²SCAN": {"on_each_member's_sign": {"agree": 2, "disagree": 0}, "on_each_pair's_order": {"agree": 1, "disagree": 0}, "mean_difference": -0.03, "mean_absolute_difference_as_percent_of_the_mean_size": 5.5, "mean_absolute_difference_in_changes_between_members_as_percent_of_their_mean_size": 2.6}}}, {"quantity": "shift from free MeCHO's C bonded to 3 H and C, in eV", "methods_and_checks": ["Plane-wave PAW DFT in VASP 6.6.1, as the difference of total energies with and without a core hole, corrected on a surface for the hole's periodic images. Each functional takes the same structure, which r²SCAN+rVV10 in our DFT code relaxed, mostly from a learned potential's proposal. Each element's binding energies are tied to one measured line, so the functionals' agreement on their size shows little, and it's their changes between members that test them. The runs have a frozen core, and on our test molecules r²SCAN's 2p shifts of Al, Si, P and S were on average 6 to 7% larger than all-electron PySCF's, by up to 0.6 eV, and some metals' were off by as large a share or more. A small shift whose initial- and final-state parts nearly cancel can be off by a larger one. A member with unlike atoms of an element gives the sort that its note names. Unless the quantity names an element, that atom can be of another element from one member to the next, as the one that binds comes first. Outside metals each face has its own zero, its vacuum level, so a change of binding energy between faces includes that of their potentials, and spectra wouldn't show it as it stands. Members can differ in their site and coverage, and their own records have the known errors."], "members": [{"member": "α-cristobalite SiO₂(101) with 4.9 single silanols per nm²", "note": "1s of C in C2H4O, bonded to 3 H and C; counted from free MeCHO's C bonded to 3 H and C; its sort is unchecked against measurements", "r²SCAN": -0.88, "HSE06": -0.89, "PBEsol": -0.91}, {"member": "hydroxylated anatase TiO₂(001), with 4.7 terminal OH per nm²", "note": "1s of C in C2H4O, bonded to 3 H and C; counted from free MeCHO's C bonded to 3 H and C", "r²SCAN": -1.35, "HSE06": -1.35, "PBEsol": -1.37}], "agreement": {"margin": 0.1, "all methods": {"on_each_member's_sign": {"agree": 2, "disagree": 0}, "on_each_pair's_order": {"agree": 1, "disagree": 0}}, "HSE06 against r²SCAN": {"on_each_member's_sign": {"agree": 2, "disagree": 0}, "on_each_pair's_order": {"agree": 1, "disagree": 0}, "mean_difference": -0.005, "mean_absolute_difference_as_percent_of_the_mean_size": 0.4, "mean_absolute_difference_in_changes_between_members_as_percent_of_their_mean_size": 2.1}, "PBEsol against r²SCAN": {"on_each_member's_sign": {"agree": 2, "disagree": 0}, "on_each_pair's_order": {"agree": 1, "disagree": 0}, "mean_difference": -0.025, "mean_absolute_difference_as_percent_of_the_mean_size": 2.2, "mean_absolute_difference_in_changes_between_members_as_percent_of_their_mean_size": 2.1}}}, {"quantity": "shift from the substrate's own line, of a surface atom that the species has changed, in eV", "methods_and_checks": ["Plane-wave PAW DFT in VASP 6.6.1, as the difference of total energies with and without a core hole, corrected on a surface for the hole's periodic images. Each functional takes the same structure, which r²SCAN+rVV10 in our DFT code relaxed, mostly from a learned potential's proposal. Each element's binding energies are tied to one measured line, so the functionals' agreement on their size shows little, and it's their changes between members that test them. The runs have a frozen core, and on our test molecules r²SCAN's 2p shifts of Al, Si, P and S were on average 6 to 7% larger than all-electron PySCF's, by up to 0.6 eV, and some metals' were off by as large a share or more. A small shift whose initial- and final-state parts nearly cancel can be off by a larger one. A member with unlike atoms of an element gives the sort that its note names. Unless the quantity names an element, that atom can be of another element from one member to the next, as the one that binds comes first. Outside metals each face has its own zero, its vacuum level, so a change of binding energy between faces includes that of their potentials, and spectra wouldn't show it as it stands. Members can differ in their site and coverage, and their own records have the known errors."], "members": [{"member": "α-cristobalite SiO₂(101) with 4.9 single silanols per nm²", "note": "2p3/2 of surface Si bonded to 3 O, and to O of the species; its sort is unchecked against measurements", "r²SCAN": -0.17, "HSE06": -0.16, "PBEsol": -0.16}, {"member": "hydroxylated anatase TiO₂(001), with 4.7 terminal OH per nm²", "note": "2p3/2 of surface Ti bonded to 4 O, and to O of the species", "r²SCAN": -0.4, "HSE06": -0.5, "PBEsol": -0.35}], "agreement": {"margin": 0.1, "all methods": {"on_each_member's_sign": {"agree": 2, "disagree": 0}, "on_each_pair's_order": {"agree": 1, "disagree": 0}}, "HSE06 against r²SCAN": {"on_each_member's_sign": {"agree": 2, "disagree": 0}, "on_each_pair's_order": {"agree": 1, "disagree": 0}, "mean_difference": -0.045, "mean_absolute_difference_as_percent_of_the_mean_size": 19.3, "mean_absolute_difference_in_changes_between_members_as_percent_of_their_mean_size": 47.8}, "PBEsol against r²SCAN": {"on_each_member's_sign": {"agree": 2, "disagree": 0}, "on_each_pair's_order": {"agree": 1, "disagree": 0}, "mean_difference": 0.03, "mean_absolute_difference_as_percent_of_the_mean_size": 10.5, "mean_absolute_difference_in_changes_between_members_as_percent_of_their_mean_size": 17.4}}}]}